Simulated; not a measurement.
{"formula": "Sr2FeSbO6", "space_group": "P2_1/c", "property": "refractive index and optical absorption", "method": {"name": "r²SCAN+U by independent particles, moved to HSE06's gap, without excitons, local fields, phonons or spin–orbit coupling", "program": "dft", "known_error": "We have no test on magnets, and in our tests on 54 other crystals with direct gaps over 1.2 eV, it missed the refractive index measured below the gap by 3% on average."}, "notes": ["In a magnet one shift for all transitions is crude, and those within an ion's own shell, which colour many such crystals, are missing. Its magnetic order, with its orbitals, has less symmetry than the given structure, and so adds to any difference between polarisations. Domains, or warmth, would average that part out. If p, d or f levels of Sb form a band edge, spin–orbit coupling mixes them, which can brighten a weak or forbidden transition, though not one that parity forbids.", "The onsets share the error of HSE06's gap. In our tests on 44 magnetic insulators of 3d metals, HSE06 missed the measured gap, mostly an edge of absorption, by 0.7 eV on average, and was usually too wide.", "The remaining notes are on the crystal's structure and ground state.", "In our tests on oxides, the gap in r²SCAN with a U missed measured ones by 0.5 eV on average, and was about as often too wide as too narrow.", "r²SCAN+U can choose the wrong magnetic order, or give one to a crystal that really has none."], "structure": {"cell": {"a": 5.629, "b": 5.601, "c": 9.712, "beta": 125.43}, "sites": [["Sr", "4e", 0.2474, 0.0091, 0.7498], ["Fe", "2a", 0, 0, 0], ["Sb", "2d", 0.5, 0, 0.5], ["O", "4e", 0.2129, 0.2341, 0.4742], ["O", "4e", 0.2407, 0.738, 0.4742], ["O", "4e", 0.3019, 0.0032, 0.2523]], "relaxed_in": "r²SCAN+U (U = 2.5 eV on Fe)", "starting_structure": "a calculated one from the Alexandria database"}, "values": {"refractive_index_at_long_wavelengths": 2.02, "electronic_permittivity": 4.08, "refractive_index_at_589_nm": 2.08, "refractive_index_at_589_nm_by_polarisation": {"at 29° from c": 2.07, "at 33° from b": 2.08, "at 29° from a": 2.09}, "birefringence_at_long_wavelengths": 0.016, "birefringence_at_589_nm": 0.018, "abbe_number": 22, "onset_of_direct_absorption_at_1_per_μm_eV": 3.92, "onset_above_band_gap_eV": 0.44, "onset_of_direct_absorption_at_10_per_μm_eV": 4.12, "direct_absorption_at_589_nm_per_μm": 0, "efficiency_of_an_ideal_solar_cell_0.5_μm_thick_by_direct_absorption_percent": 0.1}, "ground_state": {"method": "r²SCAN+U", "program": "dft", "energy_above_hull_meV_per_atom": 0, "magnetic_order": "antiferromagnetic"}, "notes_on_the_results": {"notes": ["Every transition is moved up by 0.99 eV, which makes the least direct gap 3.48 eV, as in HSE06. That is also its band gap.", "The transition across r²SCAN+U's least direct gap is forbidden or nearly so: its Kane energy 2|p|²/m is under 0.01 eV. The first transition at that point whose mean Kane energy is 1 eV or more lies 1.58 eV higher.", "Direct absorption that is under 1 per μm, but can still matter in a thick piece, begins at the least direct gap of 3.48 eV.", "The polarisations' onsets lie close together: their spread, from where one reaches 1 per μm to where all do, is 0.07 eV.", "Up to 10 eV, the mean ε₂, smoothed by 0.1 eV, has peaks of 3.6 at 5.1 eV and 2.3 at 7.2 eV."]}, "run_times": {"this_property": ["HSE06 single point (40 atoms, 16 k-points, spin-polarised): 54 s on 32 vCPUs (AMD EPYC).", "r²SCAN+U single point with independent-particle optics (40 atoms, 90 k-points, 345 bands, k·p interpolation between the k-points, spin-polarised): 5.2 min on 16 vCPUs (AMD EPYC).", "r²SCAN+U single point with independent-particle optics (40 atoms, 90 k-points, 1 k-point for the optics, 115 empty bands, spin-polarised): 2.7 min on 16 vCPUs (AMD EPYC).", "Together these used 2.6 vCPU-hours."]}}